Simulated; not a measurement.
{"formula": "HgGeSe", "space_group": "P2_1/m", "property": "lattice thermal conductivity", "of": {"temperature_K": 600}, "method": {"name": "the phonons' Boltzmann equation with three-phonon, four-phonon and isotope scattering but none by electrons, and wave-like tunnelling between branches, on forces from r²SCAN+rVV10", "program": "The DFT code, phono3py 4.13 and FourPhonon 1.3, with our own scripts for the force constants", "known_error": "In our tests near 300 K, some in PBEsol, crystals that were too anharmonic for this method or had imaginary modes came out at 0.3 to 4 times the measured value."}, "notes": ["The crystal is taken as perfectly ordered, and any mixing of its elements on one kind of site, as in a solid solution, would usually lower the conductivity, and greatly if their masses differ widely.", "The supercells' electrons are smeared by 0.2 eV, which weakens any anomaly that comes from the Fermi surface.", "Wavevectors q are in the reciprocal axes of the conventional cell.", "The values leave out spin–orbit coupling."], "caution": "Some of these results are doubtful; see the notes after them.", "structure": {"cell": {"a": 4.224, "b": 3.904, "c": 8.849, "beta": 89.88}, "sites": [["Hg", "2e", 0.2521, 0.25, 0.474], ["Ge", "2e", 0.1779, 0.25, 0.1488], ["Se", "2e", 0.232, 0.25, 0.8503]], "relaxed_in": "r²SCAN+rVV10", "starting_structure": "a calculated one from the Alexandria database"}, "values": {"conductivity_W_per_m_K": null}, "ground_state": {"method": "r²SCAN+rVV10", "program": "dft", "energy_above_hull_meV_per_atom": 70, "magnetic_order": "none"}, "notes_on_the_results": {"notes": ["The conductivity isn't settled, since in displacements as large as thermal motion's at 600 K the cubic forces are 39.9% of the harmonic ones, and we trust force constants of the lattice at rest only up to 30%. The fitted force constants give no imaginary phonon.", "Its phonons' widths are on average 29.2% of their frequencies, counting none as over 100%, where we trust this perturbation theory only up to 8%. The solution itself came to 0.48 W/(m K), as a mean over directions. That and the figures below may be far off, and count as no values. In our tests, crystals that were too anharmonic mostly came out at 0.4 to 0.9 times their measured conductivities, but CuI at 4 times. The force constants were fitted to the forces in 244 randomly displaced supercells, without the long-range forces of Born charges, which need a gap.", "By direction, the solution came to 0.52 W/(m K) along a, 0.74 along b and 0.19 along c.", "In r²SCAN+rVV10 the crystal has no gap, or one of under 0.1 eV. Heat that electrons carry, which is most of a good metal's, is left out, and so is their scattering of phonons. In our test, InAs, InSb and black phosphorus, whose calculated gaps are under 0.1 eV, came within 13% of their measured conductivities. Cu, TiC and θ-TaN came within 15% of the lattice's part in published calculations that have that scattering, but W was 4 times as high. Al was about 2 to 3.5 times as high as published even without it. TiN, HfN, TaC and NbC, which were checked for their high values, were 4 to 9 times as high as published lattice parts.", "The heat capacity is 1.69 MJ/(m³ K). In displacements as large as classical thermal motion's, the cubic forces are 40% of the harmonic ones. The strongest bonds set that figure, which says little of a loosely held atom. Over all the modes, most of which carry little heat, the phonons' widths are on average 29.2% of their frequencies. Four-phonon collisions make 31% of the scattering of those that carry the heat.", "Half of the heat is carried by phonons below 49 cm⁻¹, and nine tenths below 144, in a spectrum that reaches 209. Half is carried by free paths of over 0.93 nm, in modes that hold 7.9% of the heat capacity. Half is carried by phonons that are faster than 1.5 km/s, and half by those that live longer than 0.58 ps. These medians follow whichever modes still carry the heat, so more scattering can raise them. Those figures are of the mean over directions. In the worst one, half of the heat is carried by modes that hold 1.5% of the heat capacity, and the carriers' velocities have a median component that way of 0.64 km/s, and their lifetimes a median of 0.59 ps. In the best, those are 4.4%, 1.4 km/s and 0.63 ps.", "By frequency, in steps of 20 cm⁻¹ from zero, the shares of the heat are 19, 23, 20, 14, 5, 3, 5, 5 and 3%, with 3% above 180. By branch, counted from the lowest at each wavevector, the first 6 carry 14, 9, 10, 13, 13 and 10%, and the other 12 together 31%.", "These are the 8 modes with the largest shares of the heat on this mesh of 2,023 wavevectors, each with its number of equivalent wavevectors, its frequency, speed and lifetime, and their joint share: branch 1 at q = (0, 1/17, 0), ×2, 5 cm⁻¹, 1.1 km/s, 37 ps, 0.8%; branch 2 at q = (0, 0, 1/7), ×2, 4 cm⁻¹, 0.72 km/s, 52 ps, 0.6%; branch 2 at q = (1/17, 1/17, 0), ×4, 7 cm⁻¹, 1.1 km/s, 14 ps, 0.6%; branch 1 at q = (0, 0, 1/7), ×2, 4 cm⁻¹, 0.64 km/s, 46 ps, 0.4%; branch 5 at q = (1/17, 1/17, 2/7), ×4, 29 cm⁻¹, 2.9 km/s, 2.0 ps, 0.4%; branch 5 at q = (1/17, 1/17, 0), ×4, 28 cm⁻¹, 3.0 km/s, 1.8 ps, 0.4%; branch 5 at q = (1/17, 1/17, −1/7), ×4, 28 cm⁻¹, 3.1 km/s, 1.8 ps, 0.4%; branch 5 at q = (1/17, 1/17, 1/7), ×4, 28 cm⁻¹, 3.0 km/s, 1.8 ps, 0.4%. The modes nearest Γ also stand for the longer waves that the mesh misses, so their shares, and those of the lowest frequencies, depend on the mesh. The four-phonon rates are sampled at random, so the lifetime and share of a mode that is scattered mostly that way can be far off.", "It would be 47% higher without four-phonon scattering, the same with one isotope of each element, and 8% lower by relaxation times, which treat every collision as resisting the flow. Tunnelling between modes gives 38% of it, or 0.18 W/(m K), which is left out of the shares of the heat above. In grains of 100 nm, whose walls scatter every phonon, it is 0.48 W/(m K), or 100% as much. Of the heat in those grains, tunnelling aside, half is carried below 49 cm⁻¹ and nine tenths below 144, and the lowest three branches carry 32%. With the bulk crystal's tunnelling, the conductivity within such a grain is 0.52 W/(m K) along a, 0.73 along b and 0.19 along c. Tunnelling isn't calculated again for the mean values without four-phonon scattering, with one isotope of each element and in grains, but is held at 0.18 W/(m K).", "By the fitted force constants, the lowest optical mode at Γ is 13 cm⁻¹, moving the atoms mostly along a, with 43% of its kinetic energy on Hg, 30% on Se and 27% on Ge; and the lowest mode of the waves that double the cell, at q = (0, 0, 1/2), is 9 cm⁻¹, moving the atoms mostly along b, with 100% of its kinetic energy on Hg. Under 40 cm⁻¹ the fit can be off by tens of cm⁻¹, and can hide a weak instability.", "At 600 K its phonons are strongly damped. Heat then also shifts their frequencies, which is left out, and can change the value by a third or more.", "Its harmonic spectrum, by frozen waves, leaves it unsettled whether any mode is imaginary.", "The remaining notes are on the crystal's structure and ground state.", "The crystal's relaxation moved far from the starting structure."]}, "run_times": {"this_property": ["Drawing of randomly displaced supercells: 1 s on 4 vCPUs (Intel Xeon).", "r²SCAN+rVV10 single point, 248 runs: from 14 s (18 atoms, 45 k-points) to 96 s (24 atoms, 96 k-points) on 16 vCPUs, summing to 2.9 h.", "phono3py and FourPhonon, phonon Boltzmann transport with three-phonon scattering and randomly sampled four-phonon processes, after a fit of force constants to given forces (6 atoms, 2,023 three-phonon q-points): 6.7 min on 16 vCPUs (AMD EPYC).", "Together these used 48 vCPU-hours."]}}